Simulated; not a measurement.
{"formula": "Ca2Pd3Sn4", "space_group": "Cmce", "property": "relaxed structure and formation energy", "method": {"name": "r²SCAN", "program": "dft", "known_error": "On alloys and other crystals with few anions or none in our tests, it missed measured formation enthalpies by 0.05 eV per atom and volumes by 1.5% on average. Its competing phases and elements may have used any of our builds. Put on one zero, their energies agreed within 0.13 meV per atom in nine of ten, but about one magnetic run in fifty ended in another state."}, "notes": ["A learned potential took the relaxation's first steps, and DFT finished it. No distortion of lower symmetry was looked for, except any that an order of spins or orbitals brings, so the crystal may be unstable against one.", "The values with spin–orbit coupling rest on a further run, with no atom moved. All the others leave it out.", "The hull is built from a list of measured and predicted phases of these elements, in the same method. Most of those were relaxed by a learned potential and then loosely by DFT, which in a few left the potential's cell as it was.", "In our tests the cohesive energies of 22 transition metals missed by 0.4 eV per atom on average, and a compound carries its elements' errors in proportion.", "The states at the Fermi level are averaged over about 0.1 eV.", "A label such as Pd1 counts that element's sites, in the structure's order.", "The formation energy is relative to fcc Ca, fcc Pd (ferromagnetic in r²SCAN, unlike the real metal; the moments lower that metal by about 10 meV per Pd atom) and grey Sn.", "Our list of phases has no other structure of this formula, so none was compared.", "r²SCAN puts grey tin, the reference for Sn, about 0.1 eV per atom too far below white tin, the metal (against the real difference in Mehl et al., arXiv:2010.07168). So a metal's formation energy can be about 0.1 eV too high for each Sn atom, as our fit to measured intermetallics also finds, with a wide scatter. That changes its energy above the hull only where elemental Sn is a competing phase."], "values": {"formation_energy_eV_per_atom": -0.659, "energy_above_hull_meV_per_atom": 45, "cohesive_energy_eV_per_atom": 3.94, "band_gap_eV": 0.0, "states_at_fermi_level_per_eV_per_atom": 0.4, "unenhanced_sommerfeld_coefficient_mJ_per_K2_per_mol_of_atoms": 0.95, "density_g_per_cm3": 7.37, "volume_Å3_per_atom": 21.9, "magnetic_order": "none", "formation_energy_with_spin_orbit_eV_per_atom": -0.655, "band_gap_with_spin_orbit_eV": 0.0, "states_at_fermi_level_with_spin_orbit_per_eV_per_atom": 0.4, "dimensions_of_bonding": 3, "is_polar": false, "nearest_neighbours_Å": {"Pd–Sn": 2.71, "Ca–Pd": 3.19}, "neighbours": {"Ca": "7 Pd (2 at 3.19 and 5 at 3.63 to 3.75 Å), 8 Sn at 3.28 to 3.44 Å and 3 Ca (1 at 3.83 and 2 at 3.93 Å)", "Pd1": "6 Sn (4 at 2.72 and 2 at 2.92 Å) and 6 Ca (4 at 3.63 and 2 at 3.67 Å)", "Pd2": "5 Sn (1 at 2.71, 2 at 2.76 and 2 at 2.77 Å), 2 Pd at 3.08 Å and 4 Ca (2 at 3.19 and 2 at 3.75 Å)", "Sn1": "3 Pd (1 at 2.71 and 2 at 2.72 Å), 4 Sn (2 at 3.08 and 2 at 3.27 Å) and 4 Ca (2 at 3.28 and 2 at 3.37 Å)", "Sn2": "5 Pd (2 at 2.76, 2 at 2.77 and 1 at 2.92 Å), 2 Sn at 3.27 Å and 4 Ca (1 at 3.29, 2 at 3.35 and 1 at 3.44 Å)"}, "lowest_mixture_of_other_formulas": [{"formula": "Ca2Pd3Sn5", "space_group": "Cmc2_1", "share_of_atoms": 0.556, "formation_energy_eV_per_atom": -0.661, "structure_is_from": "Alexandria"}, {"formula": "CaPdSn", "space_group": "Pnma", "share_of_atoms": 0.333, "formation_energy_eV_per_atom": -0.843, "structure_is_from": "the Materials Project"}, {"formula": "PdSn", "space_group": "Pnma", "share_of_atoms": 0.111, "formation_energy_eV_per_atom": -0.503, "structure_is_from": "the Materials Project"}], "energy_above_that_mixture_meV_per_atom": 45}, "structure": {"cell": {"a": 6.157, "b": 15.956, "c": 8.024}, "sites": [["Ca", "8f", 0, 0.1095, 0.4018], ["Pd", "4a", 0, 0, 0], ["Pd", "8e", 0.25, 0.2674, 0.25], ["Sn", "8e", 0.25, 0.4375, 0.25], ["Sn", "8f", 0, 0.1829, 0.019]], "relaxed_in": "r²SCAN", "before_relaxation": {"source": "a calculated one from the Alexandria database", "space_group": "Cmce", "cell": {"a": 6.214, "b": 15.989, "c": 8.092}, "sites": [["Ca", "8f", 0, 0.1099, 0.4032], ["Pd", "4a", 0, 0, 0], ["Pd", "8e", 0.25, 0.2677, 0.25], ["Sn", "8e", 0.25, 0.4384, 0.25], ["Sn", "8f", 0, 0.1828, 0.0197]]}}, "notes_on_the_results": {"notes": ["No lower state came from starting with parallel spins."]}, "run_times": {"relaxation_and_ground_state": ["The learned potential PET-MAD, first guess at the structure, which DFT may not use (18 atoms): 11 s on 4 vCPUs (AMD EPYC).", "r²SCAN single point, 2 runs (18 atoms): 29 s (96 k-points, light settings) and 44 s (24 k-points, spin-polarised) on 4 vCPUs (Intel Xeon).", "r²SCAN single point, 3 runs (18 atoms): from 16 s (96 k-points, spin-polarised, light settings) to 24 s (240 k-points) on 16 vCPUs (Intel Xeon), summing to 61 s.", "r²SCAN relaxation, 2 runs (18 atoms, 4 steps): 21 s (96 k-points) and 35 s (240 k-points) on 16 vCPUs (Intel Xeon).", "r²SCAN single point with band energies (18 atoms, 120 k-points, bands at 142 k-points): 48 s on 16 vCPUs (Intel Xeon).", "r²SCAN single point with density of states (18 atoms, 48 k-points, 384-point k-mesh for the density of states): 29 s on 16 vCPUs (Intel Xeon).", "r²SCAN+SOC single point with density of states (18 atoms, 48 k-points, 384-point k-mesh for the density of states): 2.0 min on 16 vCPUs (Intel Xeon).", "Together these used 89 vCPU-minutes."]}}